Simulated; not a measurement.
{"formula": "K3USb3Se8", "space_group": "R-3m", "property": "refractive index and optical absorption", "method": {"name": "r²SCAN+rVV10 by independent particles, moved to HSE06's gap, without excitons, local fields, phonons or spin–orbit coupling", "program": "dft", "known_error": "We have no test on magnets, and in our tests on 54 other crystals with direct gaps over 1.2 eV, it missed the refractive index measured below the gap by 3% on average."}, "notes": ["Spin–orbit coupling, which is left out, splits a partly filled f shell, and may change the gap and this spectrum markedly.", "The onsets share the error of HSE06's gap. We have no test on such magnets, and in our tests on four magnetic dioxides of actinides HSE06 missed the measured gap by 0.3 eV on average.", "The remaining notes are on the crystal's structure and ground state.", "A partly filled 5f shell has several states in r²SCAN, and a calculation can end in one that is up to 0.1 eV per atom above the lowest, with another gap and another ranking of the magnetic orders.", "The ground state's moments on uranium are the spins alone, without the orbital moments that spin–orbit coupling brings. The real moments on uranium, and their order, may be quite different, or they may vanish.", "r²SCAN puts the filled 5f levels of uranium too high and the empty ones too low, so the real gap may be much wider than r²SCAN's.", "The ground state's band edges weren't searched for again with spin–orbit coupling, so its gap with that may be too wide. The ground state's two gaps alone don't show whether spin–orbit coupling has inverted the bands.", "With spin–orbit coupling a gap in r²SCAN+rVV10 is usually too narrow, unless the bands are inverted, so it needn't be nearer the real one than the gap without.", "r²SCAN+rVV10 can choose the wrong magnetic order, or give one to a crystal that really has none."], "caution": "Some of these results are doubtful; see the notes after them.", "values": {"refractive_index_at_long_wavelengths": 2.82, "electronic_permittivity": 7.94, "refractive_index_at_589_nm": 3.22, "refractive_index_at_589_nm_by_polarisation": {"across c": 3.42, "along c": 2.79}, "birefringence_at_long_wavelengths": 0.387, "birefringence_at_589_nm": 0.633, "abbe_number": null, "onset_of_direct_absorption_at_1_per_μm_eV": 2.24, "onset_above_band_gap_eV": 0.73, "onset_of_direct_absorption_at_10_per_μm_eV": 2.84, "direct_absorption_at_589_nm_per_μm": 0.28, "efficiency_of_an_ideal_solar_cell_0.5_μm_thick_by_direct_absorption_percent": 13.0}, "structure": {"cell": {"a": 8.324, "c": 23.041}, "sites": [["K", "9d", 0.5, 0, 0.5], ["U", "3a", 0, 0, 0], ["Sb", "9e", 0.5, 0, 0], ["Se", "6c", 0, 0, 0.2632], ["Se", "18h", 0.1651, 0.8349, 0.0681]], "relaxed_in": "r²SCAN+rVV10", "starting_structure": "a calculated one from the Alexandria database"}, "ground_state": {"method": "r²SCAN+rVV10", "program": "dft", "energy_above_hull_meV_per_atom": 23, "magnetic_order": "antiferromagnetic"}, "notes_on_the_results": {"notes": ["Every transition is moved up by 0.74 eV, which makes the least direct gap 1.69 eV, as in HSE06. The band gap in HSE06 is 1.52 eV, and without phonons nothing is absorbed between the two.", "The transition across r²SCAN+rVV10's least direct gap is forbidden or nearly so: its Kane energy 2|p|²/m is under 0.01 eV. The first transition at that point whose mean Kane energy is 1 eV or more lies 0.97 eV higher.", "Direct absorption that is under 1 per μm, but can still matter in a thick piece, begins at the least direct gap of 1.69 eV.", "Some polarisation reaches 1 per μm at 2.19 eV, and at 2.63 eV all of them do, a spread of 0.44 eV. By axis, it is first reached at 2.20 eV across c and 2.62 eV along c.", "Up to 9 eV, the mean ε₂, smoothed by 0.1 eV, has a peak of 18 at 3.9 eV.", "Light of 589 nm lies above the direct gap, so the index there is the real part of a complex one, which we haven't tested and which can change fast with the wavelength. The mean index rises by 0.3879 from 656 to 486 nm, for an Abbe number of 5.7, which doesn't count, since the crystal absorbs at or near those wavelengths.", "Sunlight (AM1.5G) offers 28.4 mA/cm² above the band gap of 1.52 eV, of which a film 500 nm thick on a mirror, with no reflection at its front, absorbs 11.8 by direct transitions. With only the radiative loss of a perfect absorber with that gap, a film's efficiency would be 13.0%.", "In a magnet one shift for all transitions is crude, and those within an ion's own shell, which colour many such crystals, are missing. Its magnetic order, with its orbitals, has less symmetry than the given structure, and so adds to any difference between polarisations. Domains, or warmth, would average that part out. With uranium, spin–orbit coupling could lower the edge by anything from almost nothing to about 1.2 eV, and no value from this spectrum is corrected for that. If p, d or f levels of uranium and Sb form a band edge, spin–orbit coupling mixes them, which can brighten a weak or forbidden transition, though not one that parity forbids, and can shrink the spread between polarisations. r²SCAN+rVV10 misplaces the f levels of uranium, so the transitions from or to them are unreliable.", "The order of its spins splits polarisations that the given structure makes alike, so the spread of the onsets is unsure, and the birefringence may owe something to that order.", "The remaining notes are on the crystal's structure and ground state.", "In its magnetic order, a distortion strains the crystal by up to 0.3%, which is averaged out in the structure that is given."]}, "run_times": {"this_property": ["HSE06 single point with band energies, 2 runs (30 atoms, 8 k-points, bands at 7 k-points, spin-polarised): 37 min to 2.1 h each on 32 vCPUs (Intel Xeon).", "PBEsol+U single point, 2 runs (30 atoms, 4 k-points, spin-polarised): 1.7 to 14 min each on 4 vCPUs (Intel Xeon).", "PBEsol+U search for the lowest filling of the orbitals (30 atoms, 4 k-points, spin-polarised, light settings): 8.1 min on 16 vCPUs (Intel Xeon).", "r²SCAN+rVV10 single point with independent-particle optics, 2 runs (30 atoms, 48 k-points, spin-polarised): 16 min (1 k-point for the optics, 72 empty bands) and 73 min (184 empty bands, k·p interpolation between the k-points) on 32 vCPUs (Intel Xeon).", "Together these used 137 vCPU-hours."]}}